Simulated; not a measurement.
{"formula": "KPbInF6", "space_group": "Imma", "property": "relaxed structure and formation energy", "method": {"name": "r²SCAN", "program": "dft", "known_error": "On oxides and halides in our tests, it missed measured formation enthalpies by 0.07 eV per atom and volumes by 1% on average. Its competing phases and elements may have used any of our builds. Put on one zero, their energies agreed within 0.13 meV per atom in nine of ten, but about one magnetic run in fifty ended in another state."}, "notes": ["A learned potential took the relaxation's first steps, and DFT finished it. No distortion of lower symmetry was looked for, except any that an order of spins or orbitals brings, so the crystal may be unstable against one.", "The values with spin–orbit coupling rest on a further run, with no atom moved. All the others leave it out. In our tests on four compounds of Pb, formation energies lay 0.12 eV per atom below measured enthalpies on average without the coupling, and 0.03 below with it.", "The hull is built from a list of measured and predicted phases of these elements, in the same method. Most of those were relaxed by a learned potential and then loosely by DFT, which in a few left the potential's cell as it was.", "Without spin–orbit coupling, which lowers free atoms of Tl, Pb, Bi and Po, the cohesive energy is too high.", "A label such as F1 counts that element's sites, in the structure's order.", "The formation energy is relative to bcc K, fcc Pb, tetragonal In and F₂ molecules.", "Our list of phases has no other structure of this formula, so none was compared.", "Without spin–orbit coupling, the gap in r²SCAN of a halide of Tl or Pb is typically about 10% too narrow.", "With spin–orbit coupling a gap in r²SCAN is usually too narrow, so it needn't be nearer the real one than the gap without."], "structure": {"cell": {"a": 7.74, "b": 7.792, "c": 10.723}, "sites": [["K", "4e", 0, 0.25, 0.6541], ["Pb", "4c", 0.25, 0.25, 0.25], ["In", "4a", 0, 0, 0], ["F", "4e", 0, 0.25, 0.0768], ["F", "4e", 0, 0.25, 0.3822], ["F", "16j", 0.1854, 0.0401, 0.8667]], "relaxed_in": "r²SCAN", "before_relaxation": {"source": "a calculated one from the Alexandria database", "space_group": "Imma", "cell": {"a": 7.826, "b": 7.95, "c": 10.923}, "sites": [["K", "4e", 0, 0.25, 0.6443], ["Pb", "4c", 0.25, 0.25, 0.25], ["In", "4a", 0, 0, 0], ["F", "4e", 0, 0.25, 0.0754], ["F", "4e", 0, 0.25, 0.3803], ["F", "16j", 0.1874, 0.0367, 0.8677]]}}, "values": {"formation_energy_eV_per_atom": -2.743, "energy_above_hull_meV_per_atom": 77, "cohesive_energy_eV_per_atom": 4.0, "band_gap_eV": 4.16, "gap_is_direct": false, "least_direct_gap_eV": 4.19, "density_g_per_cm3": 4.88, "volume_Å3_per_atom": 17.96, "magnetic_order": "none", "formation_energy_with_spin_orbit_eV_per_atom": -2.699, "band_gap_with_spin_orbit_eV": 3.95, "least_direct_gap_with_spin_orbit_eV": 3.98, "dimensions_of_bonding": 3, "is_polar": false, "nearest_neighbours_Å": {"In–F": 2.05, "Pb–F": 2.4, "K–F": 2.92}, "neighbours": {"K": "9 F (1 at 2.92, 4 at 2.94 and 4 at 3.15 Å)", "Pb": "8 F (2 at 2.40, 4 at 2.63 and 2 at 2.68 Å)", "In": "6 F (4 at 2.05 and 2 at 2.11 Å) [InF₆ octahedron, angles 82 to 98°]", "F1": "2 In at 2.11 Å (134° apart) and 2 Pb at 2.68 Å", "F2": "2 Pb at 2.40 Å (108° apart) and 1 K at 2.92 Å", "F3": "1 In at 2.05 Å, 1 Pb at 2.63 Å and 2 K at 2.94 and 3.15 Å"}, "shortest_distances_of_other_pairs_Å": {"Pb–In": 3.84, "Pb–Pb": 3.87, "In–In": 3.9}, "lowest_mixture_of_other_formulas": [{"formula": "Pb2InF7", "space_group": "P2_1/c", "share_of_atoms": 0.556, "formation_energy_eV_per_atom": -2.689, "structure_is_from": "the Materials Project"}, {"formula": "K2InF5", "space_group": "Pnma", "share_of_atoms": 0.444, "formation_energy_eV_per_atom": -2.983, "structure_is_by_analogy": true}], "energy_above_that_mixture_meV_per_atom": 77}, "notes_on_the_results": {"notes": ["Through its 8 F, Pb shares edges with 2 Pb and 4 In. Through its 6 F, In shares edges with 4 Pb, and corners with 2 In (In–F–In 134°). That count leaves out K.", "No moments survive from a start with parallel spins.", "The band gap is indirect, from the zone-boundary point k = (0, 0.5, 0.5) to the zone-boundary point k = (0, 0, 1). The least direct gap lies at the zone-boundary point k = (0, 0, 1). Here k is in the reciprocal axes of the conventional cell."]}, "run_times": {"relaxation_and_ground_state": ["The learned potential PET-MAD, first guess at the structure, which DFT may not use (18 atoms): 8 s on 4 vCPUs (Intel Xeon).", "r²SCAN single point, 3 runs (18 atoms): from 8 s (3×3×3 k-mesh) to 23 s (5×5×5 k-mesh) on 4 vCPUs (Intel Xeon), summing to 50 s.", "r²SCAN relaxation (18 atoms, 3×3×3 k-mesh, 6 steps): 20 s on 4 vCPUs (Intel Xeon).", "r²SCAN single point with band energies (18 atoms, 3×3×3 k-mesh, bands at 56 k-points): 12 s on 16 vCPUs (Intel Xeon).", "r²SCAN single point with band energies (18 atoms, 3×3×3 k-mesh, bands at 19 k-points): 16 s on 4 vCPUs (Intel Xeon).", "r²SCAN+SOC single point with band energies, 2 runs (18 atoms, 3×3×3 k-mesh): 13 s (with a search for the band edges over many further k-points) and 18 s (bands at 10 k-points) on 16 vCPUs (Intel Xeon).", "Together these used 18 vCPU-minutes."]}}